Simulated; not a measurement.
{"formula": "Cu2ZrAl", "space_group": "Fm-3m", "property": "plasma frequency and Fermi velocity", "method": {"name": "r²SCAN", "program": "The DFT code and BoltzTraP2 26.3.1", "known_error": "In our tests on 28 metals, its plasma frequencies missed the measured ones by 13% in the median and were mostly too high, most of all in the magnets Fe and FeSn, at 1.7 and 2.6 times the measured."}, "notes": ["BoltzTraP2 interpolated the bands from 120 irreducible k-points. The sums over the Fermi surface are at 300 K, without spin–orbit coupling. The plasma frequency is Drude's, unscreened. All electrons are taken to have one mean free path λ, which isn't calculated. Correlations that make electrons heavier are left out."], "values": {"plasma_frequency_eV": 5.53, "rms_fermi_velocity_1e5_m_per_s": 7.64, "resistivity_times_mean_free_path_1e-16_ohm_m2": 12.3}, "structure": {"cell": {"a": 6.203}, "sites": [["Cu", "8c", 0.25, 0.25, 0.25], ["Zr", "4a", 0, 0, 0], ["Al", "4b", 0.5, 0.5, 0.5]], "relaxed_in": "r²SCAN", "starting_structure": "a calculated one from the Materials Project"}, "ground_state": {"method": "r²SCAN", "program": "dft", "energy_above_hull_meV_per_atom": 7, "magnetic_order": "none"}, "run_times": {"this_property": ["r²SCAN single point with band energies, 3 runs (4 atoms, 9×9×9 k-mesh): from 2 s (bands at 56 k-points) to 5 s (bands at 320 k-points) on 4 vCPUs (AMD EPYC), summing to 10 s.", "BoltzTraP2, band interpolation and Boltzmann transport, 2 runs (4 atoms, 2 bands): 6 s (56 irreducible k-points) and 6 s (120 irreducible k-points) on 4 vCPUs.", "Together these used 88 vCPU-seconds."]}}